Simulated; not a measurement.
{"formula": "Sr2Nb5O9", "space_group": "P4/mmm", "property": "relaxed structure and formation energy", "method": {"name": "r²SCAN", "program": "dft", "known_error": "On oxides and halides in our tests, it missed measured formation enthalpies by 0.07 eV per atom and volumes by 1% on average. Its competing phases and elements may have used any of our builds. Put on one zero, their energies agreed within 0.13 meV per atom in nine of ten, but about one magnetic run in fifty ended in another state."}, "notes": ["The hull is built from a list of measured and predicted phases of these elements, in the same method. Most of those were relaxed by a learned potential and then loosely by DFT, which in a few left the potential's cell as it was.", "In our tests the cohesive energies of 22 transition metals missed by 0.4 eV per atom on average, and a compound carries its elements' errors in proportion.", "The states at the Fermi level are averaged over about 0.1 eV.", "A label such as Nb1 counts that element's sites, in the structure's order.", "The formation energy is relative to fcc Sr (ferromagnetic in r²SCAN, unlike the real metal; the moments lower that metal by about 8 meV per Sr atom), bcc Nb and O₂ molecules.", "Our list of phases has no other structure of this formula, so none was compared."], "caution": "Some of these results are doubtful; see the notes after them.", "values": {"formation_energy_eV_per_atom": -2.79, "energy_above_hull_meV_per_atom": 17, "cohesive_energy_eV_per_atom": 6.62, "band_gap_eV": 0.0, "states_at_fermi_level_per_eV_per_atom": 0.15, "unenhanced_sommerfeld_coefficient_mJ_per_K2_per_mol_of_atoms": 0.34, "density_g_per_cm3": 6.28, "volume_Å3_per_atom": 12.96, "magnetic_order": "none", "dimensions_of_bonding": 3, "is_polar": false, "nearest_neighbours_Å": {"Nb–O": 1.94, "Sr–O": 2.77}, "neighbours": {"Sr": "12 O (4 at 2.77, 4 at 2.91 and 4 at 2.94 Å) [SrO₁₂ cuboctahedron]", "Nb1": "6 O (2 at 1.94 and 4 at 2.08 Å) [NbO₆ octahedron]", "Nb2": "4 O (2 at 2.08 and 2 at 2.14 Å) and 8 Nb (4 at 2.87 and 4 at 2.93 Å)", "Nb3": "5 O (4 at 2.08 and 1 at 2.10 Å) and 4 Nb at 2.87 Å [NbO₅ square pyramid]", "O1": "4 Nb at 2.08 Å", "O2 and O3": "2 Nb at 1.94 to 2.10 Å (180° apart) and 4 Sr at 2.91 to 2.94 Å", "O4": "3 Nb (2 at 2.08 and 1 at 2.14 Å) and 2 Sr at 2.77 Å"}, "shortest_distances_of_other_pairs_Å": {"Sr–Nb": 3.55}, "lowest_mixture_of_other_formulas": [{"formula": "SrNb2O4", "space_group": "Pbcm", "share_of_atoms": 0.787, "formation_energy_eV_per_atom": -2.891, "structure_is_from": "the Materials Project"}, {"formula": "SrNb7O9", "space_group": "P4/mmm", "share_of_atoms": 0.212, "formation_energy_eV_per_atom": -2.498, "structure_is_by_analogy": true}], "energy_above_that_mixture_meV_per_atom": 17}, "measured": ["Measured at 293 K: a = 4.141 Å and c = 12.044 Å (Acta Chemica Scandinavica, 1992; COD 1559128). The relaxed volume is 0.4% larger. In the measured cell, the relaxed fractional coordinates put every atom within 0.03 Å of its measured place.", "Measured: volume 12.91 Å³/atom (293 K, diffraction).", "Measured: volume 12.90 Å³/atom (293 K, diffraction)."], "structure": {"cell": {"a": 4.15, "c": 12.038}, "sites": [["Sr", "2g", 0, 0, 0.1697], ["Nb", "1c", 0.5, 0.5, 0], ["Nb", "2e", 0, 0.5, 0.5], ["Nb", "2h", 0.5, 0.5, 0.3353], ["O", "1b", 0, 0, 0.5], ["O", "2f", 0, 0.5, 0], ["O", "2h", 0.5, 0.5, 0.1612], ["O", "4i", 0, 0.5, 0.3226]], "relaxed_in": "r²SCAN", "before_relaxation": {"source": "a measured one from the Crystallography Open Database", "space_group": "P4/mmm", "cell": {"a": 4.141, "c": 12.044}, "sites": [["Sr", "2g", 0, 0, 0.169], ["Nb", "1c", 0.5, 0.5, 0], ["Nb", "2e", 0, 0.5, 0.5], ["Nb", "2h", 0.5, 0.5, 0.3346], ["O", "1b", 0, 0, 0.5], ["O", "2f", 0, 0.5, 0], ["O", "2h", 0.5, 0.5, 0.1591], ["O", "4i", 0, 0.5, 0.3218]]}}, "notes_on_the_results": {"notes": ["A learned potential took the relaxation's first steps, and DFT finished it. Its relaxation looked for no distortion of lower symmetry, except any that an order of spins or orbitals brings. A separate calculation of its harmonic phonons, in the same method, gave an imaginary mode. That may mean that the crystal would distort at 0 K, but in a metal or a magnet it can also be only an error of that calculation. These values are for the structure as given.", "Through its 12 O, Sr shares faces with 5 Sr and 8 Nb, and corners with 8 Sr and 4 Nb. Through its 6 O, Nb1 shares faces with 8 Sr, and corners with 6 Nb (Nb–O–Nb 180°). Through its 4 O, Nb2 shares corners with 4 Sr and 10 Nb (Nb–O–Nb 86 to 180°). Through its 5 O, Nb3 shares faces with 4 Sr, and corners with 9 Nb (Nb–O–Nb 86 to 180°).", "The relaxed crystal is itself among the listed phases, one from the Materials Project, and the Materials Project or the COD lists a sample in its space group.", "No lower state came from starting with parallel or opposed spins."]}, "run_times": {"relaxation_and_ground_state": ["r²SCAN single point, 10 runs (16 atoms): from 7 s (50 k-points, spin-polarised) to 39 s (100 k-points, spin-polarised, light settings) on 4 vCPUs, summing to 3.5 min.", "r²SCAN single point (32 atoms, 75 k-points, spin-polarised, light settings): 10 s on 16 vCPUs (AMD EPYC).", "r²SCAN relaxation (16 atoms, 243 k-points, 5 steps): 7 s on 16 vCPUs (AMD EPYC).", "r²SCAN single point with band energies (16 atoms, 256 k-points, bands at 121 k-points): 8 s on 16 vCPUs (AMD EPYC).", "Together these used 21 vCPU-minutes."]}}